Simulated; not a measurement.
{"material": "amorphous SiO₂/largely crystalline HfO₂ with an oxide layer of 75% Ga and 25% Te", "family": "dipole layers between amorphous silica and largely crystalline hafnia", "design": {"dopant": "Te", "codopant": "Ga", "share": 75}, "added_cations_1e14_per_cm2": {"Ga": 5.44, "Te": 1.81}, "method": "Learned potentials made this structure. NEP89 quenched the two films, and PET-MAD relaxed them, and then, with every mass set to 25 u, melted the middle of the stack at 5000 K, held it at 3200 K for 4.5 ps, cooled it to 1400 K in 9 ps and then to 100 K, and relaxed it. r²SCAN at 500 eV (PAW, Γ point, dipole correction) then relaxed it for up to 12 steps, towards 0.12 eV/Å. Atoms tagged 0 stayed where the potentials put them, and those tagged 2 moved as one body. The undoped stacks' and crystalline oxides' values were calculated beforehand in the DFT code, with the same PAW files. A threshold shift is the vacuum step of a blank, which is the same stack with a layer of HfO₂, less this stack's.", "check_against_measurements": "This method missed its check: for six elements, differences between mean shifts were 0.32 V off, where 0.25 was allowed and predicting no change gives 0.44. That supports a large change's direction, and not its size. The other quantities are unchecked. No measured shift was compared for Ga. No measured shift was compared for Te.", "limits": "There is no silicon channel, gate metal or fixed charge, and the layer was put at the interface by hand. The potentials have no explicit long-range electrostatics. PET-MAD's energies favour large dipoles more than r²SCAN's do, so it probably exaggerates differences between layers. The slab's free faces can set its gap. The melt's height is fixed by an assumed volume for each oxide, which the added thickness mostly repeats.", "note": "This is one small glass. Its step scatters from glass to glass by 0.6 to 1.2 V, depending on the layer, so only the mean of many is a prediction. A state's shares are as the DFT code divides it among the atoms, and another division would give other shares.", "zero_of_the_shifts": "The blank only adds HfO₂ to HfO₂, which should shift nothing, yet its vacuum step lies 0.26 ± 0.05 V from that of the stack with no layer, for an unknown cause. So the zero of these shifts is unsure by about that much, and those from the blank were mostly more negative than the measured ones. This layer's mean shift is negative from the blank and positive from the stack with no layer, so the calculation doesn't show which way it moves a threshold.", "threshold_shift_of_all_cells_V": {"mean": -0.071, "standard_error": 0.067, "cells": 128, "mean_from_the_stack_with_no_layer": 0.193}, "r2SCAN": {"vacuum_step_hafnia_less_silica_eV": -2.703, "slab_gap_eV": 0.443, "highest_filled_state_shares": {"O": 0.94, "Si": 0.06, "Hf": 0.0, "Ga": 0.0, "Te": 0.0}, "lowest_empty_state_shares": {"O": 0.43, "Si": 0.01, "Hf": 0.04, "Ga": 0.01, "Te": 0.51}, "threshold_shift_V": 1.351, "largest_force_left_eV_per_angstrom": 0.091, "dopants": {"Ga": {"effective_coordination_number": 4.36, "oxygen_bond_angstrom": 1.886, "share_of_its_oxygens_on_Si": 0.33, "share_of_its_oxygens_on_Hf": 0.57}, "Te": {"effective_coordination_number": 3.38, "oxygen_bond_angstrom": 1.956, "share_of_its_oxygens_on_Si": 0.14, "share_of_its_oxygens_on_Hf": 0.57}}, "Si_O_Si_bridges": 40, "oxygens_on_one_Si": 15, "O_O_bonds": 0}, "structure_from_the_learned_potentials": {"cell_angstrom": [10.5, 10.5, 29.0], "elements": "O O O O Si O O Si O Si O Si O O O O O Si Si O O Si Si Si O Si O O O Si O O O Si Si O O O Si O Si O O Si O Si O O Si O O O O O Si O O O O O O Si O Si Si O O O Si O O Si O O Hf O O O O O Hf O Hf Hf O O O Hf Hf O Hf Hf O O Hf Hf O O O O O O O O O Hf O O Hf Hf O O O O O O O Hf O O O Hf Hf Hf O Hf Hf O O O Hf O O O Hf O O O Hf O Hf O Hf O O Ga Ga Ga O O Te O O O Ga O Te O O O O O Ga O Ga", "tags": "111010101100111010101010011111110101000001110000000000011001110011110001112212122212112122222111111122121221212212112121112111222212211221112122111111111111111111111", "positions_angstrom": [[0.646, 5.349, 12.9], [3.799, 5.31, 11.945], [9.538, 1.999, 12.181], [5.884, 2.443, 5.646], [0.493, 1.354, 11.692], [0.564, 1.267, 5.561], [6.976, 1.912, 12.33], [8.22, 1.629, 8.446], [8.103, 7.412, 10.157], [4.391, 5.079, 10.451], [4.979, 0.571, 7.411], [3.121, 4.092, 7.829], [4.617, 8.818, 15.227], [0.63, 8.61, 10.116], [2.456, 10.055, 11.486], [8.508, 2.124, 5.406], [8.225, 6.933, 16.29], [9.2, 8.319, 6.023], [1.455, 7.615, 9.074], [8.0, 7.351, 5.417], [5.611, 1.015, 9.933], [5.835, 0.018, 8.664], [5.377, 8.31, 13.858], [1.862, 1.843, 8.923], [3.276, 1.653, 5.777], [4.46, 7.673, 9.234], [8.305, 2.164, 9.967], [3.329, 4.837, 9.261], [9.205, 6.996, 13.693], [0.362, 6.818, 13.493], [8.446, 4.111, 12.056], [0.858, 6.16, 9.042], [7.012, 6.582, 7.694], [9.259, 6.372, 15.232], [3.934, 6.487, 6.316], [2.962, 7.88, 9.791], [9.583, 1.3, 7.643], [5.411, 6.386, 5.621], [4.66, 1.943, 6.596], [0.157, 7.94, 5.374], [6.974, 6.236, 6.093], [0.059, 10.309, 12.008], [3.206, 1.95, 9.798], [8.14, 2.622, 11.504], [1.915, 0.639, 7.832], [9.534, 1.0, 6.039], [1.792, 3.168, 7.961], [2.84, 7.321, 5.456], [8.152, 7.243, 8.654], [7.395, 0.229, 8.258], [2.162, 9.77, 5.571], [4.149, 7.168, 7.757], [7.429, 4.682, 5.775], [3.195, 5.057, 6.541], [1.643, 8.293, 5.954], [4.293, 1.712, 12.133], [5.185, 6.456, 10.068], [9.048, 9.944, 5.772], [7.467, 2.858, 7.688], [4.942, 9.233, 12.639], [3.208, 5.669, 14.505], [4.599, 2.102, 10.547], [4.41, 3.12, 7.685], [1.981, 0.748, 6.186], [4.407, 5.422, 13.454], [0.737, 1.67, 10.117], [5.415, 9.008, 9.095], [1.336, 2.26, 12.776], [7.337, 3.072, 6.08], [9.196, 7.953, 7.626], [1.437, 8.235, 7.55], [1.132, 9.143, 11.532], [0.977, 4.337, 17.254], [4.166, 0.507, 19.712], [2.208, 0.521, 23.198], [0.456, 6.92, 23.622], [3.572, 4.495, 17.792], [2.212, 9.768, 21.614], [7.406, 3.212, 19.972], [5.709, 9.775, 21.61], [9.207, 0.522, 23.196], [5.709, 7.248, 21.811], [9.314, 9.414, 19.47], [5.708, 0.525, 23.195], [3.919, 8.232, 19.973], [7.864, 0.5, 15.372], [5.708, 1.998, 21.805], [9.074, 2.142, 19.213], [7.46, 8.362, 22.094], [7.459, 4.48, 23.567], [5.708, 5.774, 23.199], [0.46, 3.107, 22.096], [3.96, 4.479, 23.571], [2.572, 6.992, 17.309], [2.459, 5.3, 16.293], [5.812, 10.321, 15.903], [7.35, 8.548, 19.92], [6.873, 8.859, 14.461], [5.318, 4.15, 13.815], [0.283, 3.314, 19.976], [0.459, 4.477, 23.567], [9.209, 7.243, 21.801], [0.556, 8.483, 20.01], [7.462, 6.922, 23.621], [1.182, 5.833, 19.503], [7.459, 3.112, 22.093], [2.209, 7.24, 21.808], [9.183, 4.726, 15.13], [3.957, 8.36, 22.098], [9.747, 5.305, 19.633], [7.459, 9.73, 23.569], [0.457, 9.727, 23.565], [9.03, 6.995, 18.955], [2.209, 1.99, 21.807], [5.386, 1.168, 14.61], [6.167, 9.217, 17.7], [3.956, 6.92, 23.626], [7.305, 7.382, 18.027], [9.21, 1.994, 21.807], [0.479, 6.627, 15.204], [3.906, 0.377, 16.734], [2.256, 7.644, 19.131], [3.958, 3.111, 22.096], [5.923, 10.126, 19.543], [7.734, 0.578, 19.448], [2.195, 0.408, 19.623], [2.208, 5.771, 23.2], [5.708, 4.526, 21.612], [3.958, 1.67, 23.622], [3.96, 9.729, 23.571], [2.176, 3.986, 19.238], [7.458, 1.672, 23.62], [9.206, 9.771, 21.611], [2.323, 2.069, 18.482], [5.7, 3.977, 19.119], [9.21, 4.52, 21.61], [0.458, 1.669, 23.625], [2.114, 9.528, 18.193], [10.015, 3.814, 13.297], [9.184, 9.417, 17.542], [9.208, 5.773, 23.194], [1.092, 0.598, 16.223], [0.46, 8.357, 22.093], [2.211, 4.519, 21.615], [2.649, 0.273, 14.286], [5.565, 2.456, 13.365], [9.659, 0.224, 16.365], [1.719, 1.905, 14.692], [0.026, 2.688, 14.944], [5.456, 2.535, 17.761], [2.454, 9.742, 16.085], [6.271, 5.805, 18.499], [9.88, 9.647, 14.732], [2.871, 3.007, 15.636], [3.672, 0.026, 12.721], [10.5, 0.639, 19.571], [8.342, 10.03, 13.763], [3.969, 3.497, 20.057], [5.201, 3.624, 10.558], [1.113, 8.005, 12.735], [9.34, 1.861, 17.244], [9.039, 4.145, 18.212], [9.942, 3.55, 16.563], [5.386, 6.749, 13.58], [3.725, 2.341, 17.14]]}, "structure_after_r2SCAN": {"cell_angstrom": [10.5, 10.5, 29.0], "elements": "O O O O Si O O Si O Si O Si O O O O O Si Si O O Si Si Si O Si O O O Si O O O Si Si O O O Si O Si O O Si O Si O O Si O O O O O Si O O O O O O Si O Si Si O O O Si O O Si O O Hf O O O O O Hf O Hf Hf O O O Hf Hf O Hf Hf O O Hf Hf O O O O O O O O O Hf O O Hf Hf O O O O O O O Hf O O O Hf Hf Hf O Hf Hf O O O Hf O O O Hf O O O Hf O Hf O Hf O O Ga Ga Ga O O Te O O O Ga O Te O O O O O Ga O Ga", "tags": "111010101100111010101010011111110101000001110000000000011001110011110001112212122212112122222111111122121221212212112121112111222212211221112122111111111111111111111", "positions_angstrom": [[0.886, 5.364, 12.792], [3.887, 5.251, 11.891], [9.618, 1.948, 12.166], [5.884, 2.443, 5.646], [0.572, 1.315, 11.634], [0.564, 1.267, 5.561], [7.089, 1.948, 12.337], [8.22, 1.629, 8.446], [8.088, 7.392, 10.157], [4.456, 5.089, 10.382], [4.979, 0.571, 7.411], [3.121, 4.092, 7.829], [4.746, 8.826, 14.981], [0.631, 8.619, 10.058], [2.499, 10.181, 11.341], [8.508, 2.124, 5.406], [8.361, 6.98, 16.054], [9.2, 8.319, 6.023], [1.433, 7.547, 9.047], [8.0, 7.351, 5.417], [5.612, 1.021, 9.927], [5.835, 0.018, 8.664], [5.508, 8.353, 13.601], [1.862, 1.843, 8.923], [3.276, 1.653, 5.777], [4.446, 7.691, 9.226], [8.346, 2.147, 9.961], [3.361, 4.84, 9.246], [9.414, 7.03, 13.478], [0.576, 6.845, 13.337], [8.619, 4.121, 11.963], [0.888, 6.105, 9.08], [7.012, 6.582, 7.694], [9.418, 6.417, 15.016], [3.934, 6.487, 6.316], [2.955, 7.888, 9.799], [9.583, 1.3, 7.643], [5.411, 6.386, 5.621], [4.66, 1.943, 6.596], [0.157, 7.94, 5.374], [6.974, 6.236, 6.093], [0.156, 10.278, 11.964], [3.199, 1.987, 9.81], [8.246, 2.626, 11.48], [1.915, 0.639, 7.832], [9.534, 1.0, 6.039], [1.792, 3.168, 7.961], [2.84, 7.321, 5.456], [8.152, 7.243, 8.654], [7.395, 0.229, 8.258], [2.162, 9.77, 5.571], [4.149, 7.168, 7.757], [7.429, 4.682, 5.775], [3.195, 5.057, 6.541], [1.643, 8.293, 5.954], [4.367, 1.804, 12.083], [5.211, 6.488, 10.043], [9.048, 9.944, 5.772], [7.467, 2.858, 7.688], [5.041, 9.291, 12.406], [3.437, 5.78, 14.402], [4.63, 2.16, 10.478], [4.41, 3.12, 7.685], [1.981, 0.748, 6.186], [4.596, 5.466, 13.329], [0.714, 1.669, 10.068], [5.407, 9.021, 9.092], [1.44, 2.281, 12.649], [7.337, 3.072, 6.08], [9.196, 7.953, 7.626], [1.437, 8.235, 7.55], [1.252, 9.153, 11.412], [1.122, 4.352, 17.074], [4.292, 0.52, 19.505], [2.344, 0.552, 22.961], [0.592, 6.95, 23.386], [3.74, 4.535, 17.597], [2.348, 9.798, 21.377], [7.534, 3.246, 19.736], [5.845, 9.806, 21.374], [9.344, 0.553, 22.959], [5.845, 7.279, 21.574], [9.444, 9.426, 19.235], [5.844, 0.556, 22.958], [4.068, 8.246, 19.749], [7.982, 0.544, 15.137], [5.844, 2.029, 21.568], [9.202, 2.153, 18.991], [7.596, 8.392, 21.857], [7.595, 4.51, 23.331], [5.844, 5.805, 22.962], [0.596, 3.138, 21.859], [4.096, 4.509, 23.334], [2.722, 7.014, 17.121], [2.612, 5.332, 16.112], [5.963, 10.303, 15.674], [7.478, 8.566, 19.688], [6.998, 8.919, 14.206], [5.524, 4.227, 13.75], [0.416, 3.341, 19.744], [0.595, 4.508, 23.331], [9.345, 7.274, 21.565], [0.682, 8.503, 19.787], [7.598, 6.952, 23.384], [1.31, 5.858, 19.288], [7.596, 3.142, 21.857], [2.345, 7.271, 21.571], [9.348, 4.769, 14.931], [4.094, 8.39, 21.861], [9.881, 5.335, 19.389], [7.595, 9.76, 23.332], [0.593, 9.758, 23.328], [9.162, 7.023, 18.718], [2.345, 2.021, 21.57], [5.446, 1.23, 14.527], [6.296, 9.239, 17.476], [4.093, 6.951, 23.389], [7.436, 7.409, 17.785], [9.346, 2.024, 21.57], [0.635, 6.671, 15.056], [4.021, 0.337, 16.545], [2.393, 7.669, 18.92], [4.094, 3.142, 21.859], [6.047, 10.152, 19.307], [7.864, 0.598, 19.229], [2.319, 0.428, 19.392], [2.344, 5.802, 22.963], [5.844, 4.557, 21.376], [4.094, 1.701, 23.385], [4.096, 9.759, 23.334], [2.313, 4.0, 18.998], [7.594, 1.703, 23.383], [9.342, 9.802, 21.374], [2.467, 2.085, 18.25], [5.818, 3.995, 18.862], [9.346, 4.551, 21.373], [0.595, 1.699, 23.389], [2.233, 9.538, 17.985], [10.216, 3.847, 13.131], [9.297, 9.444, 17.32], [9.344, 5.804, 22.957], [1.214, 0.583, 16.018], [0.596, 8.387, 21.856], [2.347, 4.55, 21.378], [2.773, 0.279, 14.119], [5.652, 2.519, 13.301], [9.774, 0.242, 16.134], [1.846, 1.912, 14.537], [0.172, 2.722, 14.795], [5.592, 2.512, 17.555], [2.58, 9.736, 15.859], [6.428, 5.82, 18.247], [9.958, 9.655, 14.535], [3.018, 3.022, 15.442], [3.779, 0.079, 12.54], [10.628, 0.658, 19.346], [8.468, 10.093, 13.529], [4.11, 3.517, 19.831], [5.294, 3.649, 10.458], [1.371, 8.039, 12.636], [9.476, 1.87, 17.033], [9.159, 4.176, 17.981], [10.067, 3.585, 16.373], [5.565, 6.796, 13.319], [3.88, 2.296, 16.903]]}, "run_times": ["melt and quench of 2 cells with the learned potential PET-MAD, 64 runs (165 atoms): 2,039 to 6,008 s each on 4 vCPUs (AMD EPYC, Intel Xeon).", "r²SCAN relaxation, 128 runs (165 atoms): 120 to 684 s each on 16 vCPUs (AMD EPYC, Intel Xeon).", "HSE06 single point, 4 runs (165 atoms): 611 to 783 s each on 16 vCPUs (AMD EPYC)."]}